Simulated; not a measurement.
{"formula": "Ag2InGaTe2Se2", "space_group": "C2", "property": "Seebeck coefficient against doping and temperature", "of": {"carriers": "electrons"}, "method": {"name": "Boltzmann equation at a constant relaxation time, on r²SCAN's bands with spin–orbit coupling and without rVV10", "program": "The DFT code and BoltzTraP2 26.3.1", "known_error": "In our tests on 18 doped crystals with gaps under 1 eV in r²SCAN, it missed 76 measured coefficients by 24 μV/K in the median, and nine in ten by under 100."}, "notes": ["BoltzTraP2 interpolated the bands from 192 k-points that symmetry leaves distinct, and misses further points near the edges by about 2 meV.", "The undoped values hang on the gap, and the coefficient above all on the assumption that electrons and holes have the same relaxation time. At 300 and 600 K they hold only for a perfect crystal, since a real one's defects can outnumber so few carriers. At 300 K the coefficient can be tens of μV/K off, since the sums count no state over 18 kT from the Fermi level.", "Each mass is that of one parabolic band with as many electrons and the same conductivity or Seebeck coefficient. Those are of the electrons alone, and count the undoped crystal's own among them.", "The values without an axis are for grains of all orientations side by side. In so low a symmetry the axes are the conductivity's principal ones, which are found anew at each doping and temperature.", "While one sign of carrier conducts, the coefficient depends on how the relaxation time changes with energy, and not on its length. The second set of values has scattering in proportion to the density of states, which in doped crystals missed measurements by more, nearly always falling short, and sometimes had the wrong sign.", "Doping only moves the Fermi level in the static crystal's bands, which is crude at 10²¹ per cm³. Phonon drag and polarons are left out, and whether the crystal can be so doped or so heated isn't calculated.", "The remaining notes are on the crystal's structure and ground state.", "r²SCAN+rVV10 puts Cu's and Ag's filled d levels too high, so such a compound's gap is typically 0.6 to 1.1 eV too narrow, and can close.", "With spin–orbit coupling a gap in r²SCAN+rVV10 is usually too narrow, so it needn't be nearer the real one than the gap without."], "caution": "Some of these results are doubtful; see the notes after them.", "structure": {"cell": {"a": 8.83, "b": 11.851, "c": 6.151, "beta": 134.28}, "sites": [["Ag", "2a", 0, 0, 0], ["Ag", "2b", 0, 0.7795, 0.5], ["In", "2a", 0, 0.5123, 0], ["Ga", "2b", 0, 0.2735, 0.5], ["Te", "4c", 0.2356, 0.1477, 0.4864], ["Se", "4c", 0.225, 0.3864, 0.9617]], "relaxed_in": "r²SCAN+rVV10", "starting_structure": "a calculated one from the Materials Project"}, "values": {"net_doping_per_cm3": [1e+18, 1e+19, 1e+20, 1e+21], "seebeck_coefficient_microvolt_per_K": {"300 K": [-180, -60, null, null], "600 K": [-272, -115, null, null], "900 K": [-277, -162, -70, null]}, "seebeck_coefficient_with_scattering_by_density_of_states_microvolt_per_K": {"300 K": [-125, -21, null, null], "600 K": [-205, -53, null, null], "900 K": [-234, -87, 6, null]}, "seebeck_coefficient_by_axis_microvolt_per_K": {"best conducting": {"300 K": [-180, -59, null, null], "600 K": [-272, -114, null, null], "900 K": [-278, -162, -68, null]}, "second": {"300 K": [-180, -59, null, null], "600 K": [-272, -114, null, null], "900 K": [-276, -161, -69, null]}, "third": {"300 K": [-181, -60, null, null], "600 K": [-274, -116, null, null], "900 K": [-278, -163, -71, null]}}, "conductivity_over_relaxation_time_1e18_per_ohm_m_s": {"300 K": [0.3, 2.3, null, null], "600 K": [0.26, 2.2, null, null], "900 K": [0.31, 2.0, 11, null]}, "conductivity_over_relaxation_time_by_axis_1e18_per_ohm_m_s": {"best conducting": {"300 K": [0.32, 2.5, null, null], "600 K": [0.28, 2.3, null, null], "900 K": [0.32, 2.1, 12, null]}, "second": {"300 K": [0.32, 2.4, null, null], "600 K": [0.27, 2.3, null, null], "900 K": [0.32, 2.0, 12, null]}, "third": {"300 K": [0.27, 2.1, null, null], "600 K": [0.24, 2.0, null, null], "900 K": [0.28, 1.8, 11, null]}}, "undoped_seebeck_coefficient_microvolt_per_K": {"300 K": -708, "600 K": -359, "900 K": -244}, "undoped_seebeck_coefficient_with_scattering_by_density_of_states_microvolt_per_K": {"300 K": -907, "600 K": -447, "900 K": -287}, "undoped_seebeck_coefficient_by_axis_microvolt_per_K": {"best conducting": {"300 K": -702, "600 K": -362, "900 K": -247}, "second": {"300 K": -694, "600 K": -355, "900 K": -242}, "third": {"300 K": -734, "600 K": -359, "900 K": -241}}, "undoped_conductivity_over_relaxation_time_1e18_per_ohm_m_s": {"300 K": 2.6e-05, "600 K": 0.016, "900 K": 0.18}, "undoped_conductivity_over_relaxation_time_by_axis_1e18_per_ohm_m_s": {"best conducting": {"300 K": 2.7e-05, "600 K": 0.017, "900 K": 0.18}, "second": {"300 K": 2.7e-05, "600 K": 0.017, "900 K": 0.18}, "third": {"300 K": 2.3e-05, "600 K": 0.014, "900 K": 0.16}}, "undoped_carriers_of_each_sign_per_cm3": {"300 K": 70000000000000.0, "600 K": 5.2e+16, "900 K": 6.8e+17}, "fermi_level_above_the_conduction_band_bottom_eV": {"300 K": [0.03, 0.17, null, null], "600 K": [-0.02, 0.15, null, null], "900 K": [-0.08, 0.12, 0.5, null]}, "conductivity_mass_in_electron_masses": {"300 K": [0.093, 0.12, null, null], "600 K": [0.11, 0.13, null, null], "900 K": [0.13, 0.14, 0.25, null]}, "seebeck_mass_in_electron_masses": {"300 K": [0.081, 0.094, null, null], "600 K": [0.088, 0.099, null, null], "900 K": [0.098, 0.11, 0.17, null]}, "highest_power_factor_over_relaxation_time_1e10_W_per_m_K2_s": {"300 K": 1.0, "600 K": 2.9, "900 K": 5.5}, "doping_at_that_power_factor_per_cm3": {"300 K": 2e+18, "600 K": 7e+18, "900 K": 1e+20}, "seebeck_coefficient_at_that_power_factor_microvolt_per_K": {"300 K": -136, "600 K": -134, "900 K": -70}, "with_a_coefficient_of_at_least_100_microvolt_per_K": {"highest_power_factor_over_relaxation_time_1e10_W_per_m_K2_s": {"900 K": 5.4}, "doping_at_that_power_factor_per_cm3": {"900 K": 2e+19}, "seebeck_coefficient_at_that_power_factor_microvolt_per_K": {"900 K": -122}}, "gap_of_these_bands_eV": 0.54}, "ground_state": {"method": "r²SCAN+rVV10", "program": "dft", "energy_above_hull_meV_per_atom": 24, "magnetic_order": "none"}, "notes_on_the_results": {"notes": ["The undoped crystal's own electrons and holes change the coefficient by 10 μV/K or more up to 10¹⁸ per cm³ at 900 K, and the second set's often at heavier doping and lower temperature too. Those values hang on the gap, and on giving electrons and holes the same relaxation time. r²SCAN usually makes a gap too narrow. HSE06 gives these bands a gap of 0.99 eV.", "The bands have a gap of 0.54 eV, against a gap of 0.68 eV without spin–orbit coupling.", "Within 0.3 eV of their bottom, the conduction bands have minima at Γ (one valley).", "A null Seebeck coefficient at one doping is where the Fermi level would lie over 0.5 eV beyond the gap, which wasn't calculated.", "The highest power factor is sought among the dopings of 10¹⁷ to 10²¹ per cm³ that give the coefficient the carriers' own sign, and leave the Fermi level within 0.5 eV of the gap. At 900 K it is still rising at one of those limits. At 900 K its coefficient is under 100 μV/K in size, so the carriers' own conduction of heat would leave a poor thermoelectric."]}, "run_times": {"this_property": ["r²SCAN single point, 2 runs (8 atoms): 18 s (45 k-points) and 33 s (180 k-points) on 4 vCPUs (Intel Xeon).", "r²SCAN single point with band energies (8 atoms, 96 k-points, bands at 171 k-points): 15 s on 16 vCPUs (AMD EPYC).", "r²SCAN single point with band energies (8 atoms, 96 k-points, bands at 5 k-points): 40 s on 4 vCPUs (Intel Xeon).", "r²SCAN+SOC single point with band energies, 4 runs (8 atoms, 75 k-points): from 19 s (bands at 12 k-points) to 51 s (bands at 85 k-points) on 16 vCPUs (AMD EPYC), summing to 2.6 min.", "BoltzTraP2, band interpolation and Boltzmann transport (8 atoms, 10 bands, 192 irreducible k-points): 18 s on 4 vCPUs (AMD EPYC).", "BoltzTraP2, band interpolation and search for valleys (8 atoms, 10 bands, 192 irreducible k-points): 14 s on 4 vCPUs (AMD EPYC).", "Together these used 54 vCPU-minutes."]}}